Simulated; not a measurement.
{"formula": "SnGeO4", "space_group": "Cmmm", "property": "lattice thermal conductivity", "of": {"temperature_K": 600}, "method": {"name": "the phonons' Boltzmann equation with three-phonon, four-phonon and isotope scattering, and wave-like tunnelling between branches, on forces from r²SCAN", "program": "The DFT code, phono3py 4.13 and FourPhonon 1.3, with our own scripts for the force constants", "known_error": "In our test of r²SCAN near 300 K on 44 crystals that are bonded in three dimensions, it lay typically 13% above single crystals' measured values and 50% above polycrystals', and one in ten was off by a factor of 2."}, "notes": ["Sn and Ge are ordered here on sites with like surroundings, over which a real sample may mix them at random. The conductivity is the ordered model's. Scattering by disorder is left out, so the disordered alloy's may be several times lower, above all where it mixes unlike masses.", "The conductivity is a mean over directions, for the perfect lattice as it is at 0 K, whether or not that survives to this temperature.", "The force constants were fitted to the forces in 156 randomly displaced supercells, with Born charges found by perturbation theory with r²SCAN.", "The strongest bonds set the cubic forces' share, which says little of a loosely held atom.", "The carriers' medians are weighted by the heat that each mode carries, and that of the free path needn't be the product of the other two. These medians follow whichever modes still carry the heat, so more scattering can raise them.", "Branches are counted from the lowest at each wavevector.", "The phonons' mesh has 2,142 wavevectors, and a listed mode's share of the heat is that of all its equivalent wavevectors together. The modes nearest Γ also stand for the longer waves that the mesh misses, so their shares, and those of the lowest frequencies, depend on the mesh.", "Tunnelling between branches is in the conductivity, and is left out of the shares of the heat and of the medians.", "The grains' walls are taken to scatter every phonon. The values by axis within one grain have the bulk crystal's tunnelling.", "An element's sites are numbered in the order in which the structure lists them.", "Wavevectors q are in the reciprocal axes of the conventional cell.", "The values leave out spin–orbit coupling.", "The remaining notes are on the crystal's structure and ground state.", "The gap of an oxide of Zn, Cd, In or tetravalent Sn in r²SCAN is often half the real one."], "values": {"conductivity_W_per_m_K": 15, "conductivity_by_axis_W_per_m_K": {"a": 15, "b": 12, "c": 17}, "isotopically_pure_conductivity_W_per_m_K": 15, "conductivity_in_100_nm_grains_W_per_m_K": 10, "conductivity_by_axis_within_one_100_nm_grain_W_per_m_K": {"a": 10, "b": 8.2, "c": 13}, "frequency_below_which_heat_is_carried_in_100_nm_grains_cm-1": {"50%": 139, "90%": 321}, "percent_of_heat_by_the_lowest_three_branches_in_100_nm_grains": 67, "lattice_thermal_diffusivity_mm2_per_s": 4.2, "isochoric_heat_capacity_MJ_per_m3_K": 3.53, "heat_carriers": {"median_free_path_nm": 25, "median_speed_km_per_s": 4.3, "median_lifetime_ps": 5.4, "percent_of_heat_capacity_that_carries_half_the_heat": 1.6}, "frequency_below_which_heat_is_carried_cm-1": {"50%": 113, "90%": 276}, "percent_of_heat_by_frequency_cm-1": {"0 to 50": 14, "50 to 100": 31, "100 to 150": 22, "150 to 200": 13, "200 to 250": 7, "250 to 300": 4, "300 to 350": 3, "350 to 400": 2, "over 400": 4}, "percent_of_heat_by_branch": {"1": 26, "2": 26, "3": 24, "4": 7, "5": 4, "6": 2, "7 to 18": 11}, "modes_that_carry_the_most_heat": [{"branch": 2, "at": "q = (1/9, 0, 0)", "equivalent_wavevectors": 2, "frequency_cm-1": 28, "speed_km_per_s": 4.9, "lifetime_ps": 150, "percent_of_heat": 2.3}, {"branch": 2, "at": "q = (0, 0, 1/17)", "equivalent_wavevectors": 2, "frequency_cm-1": 32, "speed_km_per_s": 4.9, "lifetime_ps": 110, "percent_of_heat": 2.0}, {"branch": 1, "at": "q = (0, 1/7, 1/17)", "equivalent_wavevectors": 4, "frequency_cm-1": 38, "speed_km_per_s": 4.3, "lifetime_ps": 63, "percent_of_heat": 1.6}, {"branch": 3, "at": "q = (0, 0, 1/17)", "equivalent_wavevectors": 2, "frequency_cm-1": 55, "speed_km_per_s": 8.5, "lifetime_ps": 30, "percent_of_heat": 1.6}, {"branch": 3, "at": "q = (1/9, 1/7, 1/17)", "equivalent_wavevectors": 8, "frequency_cm-1": 83, "speed_km_per_s": 7.5, "lifetime_ps": 12, "percent_of_heat": 1.6}, {"branch": 2, "at": "q = (1/9, 1/7, 0)", "equivalent_wavevectors": 4, "frequency_cm-1": 52, "speed_km_per_s": 7.0, "lifetime_ps": 20, "percent_of_heat": 1.4}, {"branch": 3, "at": "q = (1/9, 1/7, 0)", "equivalent_wavevectors": 4, "frequency_cm-1": 64, "speed_km_per_s": 7.6, "lifetime_ps": 17, "percent_of_heat": 1.3}, {"branch": 3, "at": "q = (1/9, 0, 1/17)", "equivalent_wavevectors": 4, "frequency_cm-1": 75, "speed_km_per_s": 8.5, "lifetime_ps": 14, "percent_of_heat": 1.3}], "heat_capacity_weighted_anharmonic_linewidth_percent_of_frequency": 2.5, "cubic_forces_at_classical_thermal_displacements_percent_of_harmonic": 17, "four_phonon_percent_of_heat_carrying_phonons_scattering": 7, "tunnelling_percent_of_conductivity": 3}, "structure": {"cell": {"a": 6.428, "b": 6.544, "c": 3.043}, "sites": [["Sn", "2a", 0, 0, 0], ["Ge", "2c", 0.5, 0, 0.5], ["O", "4h", 0.2084, 0, 0.5], ["O", "4i", 0, 0.3166, 0]], "relaxed_in": "r²SCAN", "starting_structure": "a calculated one from the Open Quantum Materials Database"}, "ground_state": {"method": "r²SCAN", "program": "dft", "energy_above_hull_meV_per_atom": 51, "magnetic_order": "none"}, "notes_on_the_results": {"notes": ["The conductivity would be 8% higher without four-phonon scattering, and 1% higher in the relaxation-time approximation.", "Our own correction for the longest sound waves, which phono3py's mesh samples poorly, gives 9% of the conductivity.", "Tunnelling isn't calculated again for the mean values without four-phonon scattering, with one isotope of each element and in grains, but is held at 0.45 W/(m K).", "By the fitted force constants, the lowest optical mode at Γ is 131 cm⁻¹, with 100% of its kinetic energy on O (58% on O1 and 42% on O2); and the lowest mode of the waves that double the cell, at the zone-boundary point q = (1, 0, 0), is 102 cm⁻¹, moving the atoms mostly along a, with 51% of its kinetic energy on Sn, 35% on Ge and 14% on O.", "A separate calculation of its harmonic spectrum, by frozen waves, found no imaginary mode at its own wavevectors.", "The remaining notes are on the crystal's structure and ground state.", "The crystal's relaxation began in space group P2/m with 6 atoms in the primitive cell, and ended within 0.03 Å of the higher symmetry of space group Cmmm."]}, "run_times": {"this_property": ["Drawing of randomly displaced supercells: 1 s on 4 vCPUs (Intel Xeon).", "r²SCAN single point, 158 runs: from 7 s (18 atoms, 3×3×3 k-mesh) to 33 s (30 atoms, 24 k-points) on 4 vCPUs (AMD EPYC), summing to 39 min.", "r²SCAN single point, 2 runs (30 atoms, 48 k-points): 9 to 11 s each on 16 vCPUs (AMD EPYC).", "r²SCAN DFPT permittivity and Born charges with their ground state (6 atoms, 216 k-points, further k-points of its own for the field's response): 28 s on 16 vCPUs (AMD EPYC).", "phono3py and FourPhonon, phonon Boltzmann transport with three-phonon scattering and randomly sampled four-phonon processes, after a fit of force constants to given forces (6 atoms, 2,142 three-phonon q-points): 4.3 min on 16 vCPUs (Intel Xeon).", "Together these used 4.0 vCPU-hours."]}}